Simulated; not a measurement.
{"formula": "Ti4CO5", "space_group": "C2/m", "property": "relaxed structure and formation energy", "method": {"name": "r²SCAN+U (U = 1.4 eV on Ti)", "program": "dft", "known_error": "On oxides and halides with a U in our tests, it missed measured formation enthalpies by 0.03 eV per atom and volumes by 1% on average. Its competing phases and elements may have used any of our builds. Put on one zero, their energies agreed within 0.13 meV per atom in nine of ten, but about one magnetic run in fifty ended in another state."}, "notes": ["A learned potential took the relaxation's first steps, and DFT finished it. No distortion of lower symmetry was looked for, except any that an order of spins or orbitals brings, so the crystal may be unstable against one.", "The hull is built from a list of measured and predicted phases of these elements, in the same method. Most of those were relaxed by a learned potential and then loosely by DFT, which in a few left the potential's cell as it was.", "The energies of the metals with a U, and of O₂, F₂ and Cl₂, each have a shift that is fitted to measured formation enthalpies.", "The states at the Fermi level are averaged over about 0.1 eV.", "A label such as Ti1 counts that element's sites, in the structure's order.", "The formation energy is relative to Ti's fitted energy, graphite and O₂'s fitted energy.", "Our list of phases has no other structure of this formula, so none was compared.", "This is the lowest state found from seven collinear starts."], "caution": "Some of these results are doubtful; see the notes after them.", "structure": {"cell": {"a": 12.669, "b": 2.996, "c": 5.975, "beta": 105.33}, "sites": [["Ti", "4i", 0.17, 0, 0.119], ["Ti", "4i", 0.4956, 0, 0.2541], ["C", "2a", 0, 0, 0], ["O", "2c", 0, 0, 0.5], ["O", "4i", 0.3327, 0, 0.1271], ["O", "4i", 0.3377, 0, 0.6876]], "relaxed_in": "r²SCAN+U (U = 1.4 eV on Ti)", "before_relaxation": {"source": "a calculated one from the Alexandria database", "space_group": "C2/m", "cell": {"a": 12.746, "b": 3.001, "c": 6.002, "beta": 104.54}, "sites": [["Ti", "4i", 0.1691, 0, 0.116], ["Ti", "4i", 0.4944, 0, 0.2517], ["C", "2a", 0, 0, 0], ["O", "2c", 0, 0, 0.5], ["O", "4i", 0.3324, 0, 0.1318], ["O", "4i", 0.3385, 0, 0.6892]]}}, "values": {"formation_energy_eV_per_atom": -2.635, "energy_above_hull_meV_per_atom": 53, "band_gap_eV": 0.0, "states_at_fermi_level_per_eV_per_atom": 0.31, "unenhanced_sommerfeld_coefficient_mJ_per_K2_per_mol_of_atoms": 0.74, "density_g_per_cm3": 4.3, "volume_Å3_per_atom": 10.94, "magnetic_order": "none", "dimensions_of_bonding": 3, "is_polar": false, "nearest_neighbours_Å": {"Ti–O": 1.91, "Ti–C": 2.08}, "neighbours": {"Ti1": "5 O (2 at 1.91, 1 at 2.05 and 2 at 2.09 Å) and 1 C at 2.08 Å [TiO₅C octahedron, angles 81 to 103°]", "Ti2": "4 O (1 at 2.00, 1 at 2.05 and 2 at 2.09 Å) and 2 C at 2.14 Å [TiO₄C₂ octahedron, angles 84 to 96°]", "C": "6 Ti (2 at 2.08 and 4 at 2.14 Å)", "O1": "4 Ti at 2.09 Å", "O2": "4 Ti (1 at 2.00, 1 at 2.05 and 2 at 2.09 Å)", "O3": "3 Ti (2 at 1.91 and 1 at 2.05 Å)"}, "shortest_distances_of_other_pairs_Å": {"Ti–Ti": 2.91}, "lowest_mixture_of_other_formulas": [{"formula": "Ti2O3", "space_group": "Immm", "share_of_atoms": 0.5, "formation_energy_eV_per_atom": -3.146, "structure_is_from": "OQMD"}, {"formula": "Ti3CO3", "space_group": "P2_1/m", "share_of_atoms": 0.467, "formation_energy_eV_per_atom": -2.389, "structure_is_from": "Alexandria"}, {"formula": "C", "share_of_atoms": 0.033}], "energy_above_that_mixture_meV_per_atom": 53}, "notes_on_the_results": {"notes": ["Through its 1 C and 5 O, Ti1 shares edges with 8 Ti, and corners with 2 Ti (Ti–O/C–Ti 160 to 180°). Through its 2 C and 4 O, Ti2 shares edges with 8 Ti, and corners with 5 Ti (Ti–O/C–Ti 160 to 180°).", "The relaxed crystal is itself among the listed phases, one from Alexandria.", "Occupations of the d shells' natural orbitals, out of 1 for each spin, with U = 1.4 eV on Ti: Ti1, 0.30, 0.27 × 2, 0.19, 0.15 in both spins; Ti2, 0.31, 0.29, 0.26, 0.23, 0.15 in both spins.", "The crystal comes out as a metal with its U, which suits insulators: a U favours moments, and an order of charges or orbitals that would open a gap can be missed."]}, "run_times": {"relaxation_and_ground_state": ["The learned potential PET-MAD, first guess at the structure, which DFT may not use (10 atoms): 11 s on 4 vCPUs (AMD EPYC).", "r²SCAN+U single point, 4 runs (10 atoms): from 10 s (288 k-points, light settings) to 16 s (96 k-points, spin-polarised) on 4 vCPUs (AMD EPYC), summing to 48 s.", "r²SCAN+U single point, 11 runs: from 6 s (10 atoms, 288 k-points, spin-polarised, light settings) to 23 s (10 atoms, 972 k-points, spin-polarised) on 16 vCPUs (AMD EPYC), summing to 2.4 min.", "r²SCAN+U relaxation, 2 runs (10 atoms, 405 k-points, spin-polarised, 8 steps): 20 to 36 s each on 16 vCPUs (AMD EPYC).", "r²SCAN+U single point with band energies (10 atoms, 972 k-points, bands at 577 k-points): 16 s on 16 vCPUs (AMD EPYC).", "Together these used 62 vCPU-minutes."]}}